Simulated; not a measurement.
{"formula": "Tl3PaS4", "space_group": "Cmmm", "property": "spin–orbit splittings at the band edges", "method": {"name": "r²SCAN with spin–orbit coupling", "program": "dft", "known_error": "In our tests on 11 semiconductors with no atom heavier than tellurium, r²SCAN's split-off energies were typically 5% under the measured ones (in Carrier and Wei, arXiv:cond-mat/0403409), while its gaps are usually too narrow, and its spin splittings have had only one test against measurement (Sakano et al., arXiv:1205.3005)."}, "notes": ["The bands, and so the gap, were made self-consistent with spin–orbit coupling, with no atom moved.", "The crystal has an inversion, which with time reversal keeps every level twofold, so no band's spins are split.", "Coordinates of k are in the reciprocal axes of the conventional cell.", "The remaining notes are on the crystal's structure and ground state.", "Few compounds of Pa have been made, so a missing competing phase is likelier than usual.", "The ground state's two gaps alone don't show whether spin–orbit coupling has inverted the bands.", "Without spin–orbit coupling, a narrow gap in r²SCAN+rVV10 of a compound of Sb, Te, Hg or Tl can be too wide as well as too narrow.", "With spin–orbit coupling a gap in r²SCAN+rVV10 is usually too narrow, unless the bands are inverted, so it needn't be nearer the real one than the gap without."], "caution": "Some of these results are doubtful; see the notes after them.", "values": {"r²SCAN_gap_without_the_coupling_eV": 0.58, "r²SCAN_gap_with_the_coupling_eV": 0.36, "valence_top_at": "zone-boundary point k = (0, 1, 0)", "conduction_bottom_at": "zone-boundary point k = (0, 1, 0.5)", "valence_spin_splitting_meV": 0, "valence_spin_splitting_coefficient_α_eV_Å": 0, "conduction_spin_splitting_meV": 0, "conduction_spin_splitting_coefficient_α_eV_Å": 0}, "structure": {"cell": {"a": 8.913, "b": 12.277, "c": 4.118}, "sites": [["Tl", "2a", 0, 0, 0], ["Tl", "4f", 0.25, 0.25, 0.5], ["Pa", "2b", 0.5, 0, 0], ["S", "4h", 0.2972, 0, 0.5], ["S", "4i", 0, 0.2926, 0]], "relaxed_in": "r²SCAN+rVV10", "starting_structure": "a calculated one from the Open Quantum Materials Database"}, "ground_state": {"method": "r²SCAN+rVV10", "program": "dft", "energy_above_hull_meV_per_atom": 0, "magnetic_order": "none"}, "notes_on_the_results": {"notes": ["In so narrow a gap the coupling may have inverted the bands, which this calculation doesn't check.", "Without the coupling, neither edge is a threefold level that lies clear of the other bands, so no split-off energy is given."]}, "run_times": {"this_property": ["r²SCAN single point, 2 runs (8 atoms): 5 s (54 k-points) and 7 s (168 k-points) on 4 vCPUs (AMD EPYC).", "r²SCAN single point with band energies (8 atoms, 96 k-points, bands at 119 k-points): 8 s on 16 vCPUs (AMD EPYC).", "r²SCAN single point with band energies (8 atoms, 96 k-points, bands at 32 k-points): 9 s on 4 vCPUs (AMD EPYC).", "r²SCAN+SOC single point with band energies (8 atoms, 72 k-points, with a search for the band edges over many further k-points): 10 s on 16 vCPUs (AMD EPYC).", "Together these used 6.2 vCPU-minutes."]}}